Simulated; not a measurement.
{"formula": "Ti3NiAl2N", "space_group": "Fd-3m", "property": "surface energy and work function", "of": {"face": "(1 0 0)", "termination": "half a plane of Ti, with Ti at 0.73 Å beneath it as cut"}, "method": {"name": "r²SCAN on a slab", "program": "dft", "known_error": "In our r²SCAN tests, work functions were 0.2 eV too low on average and up to 0.7 (37 faces of 16 crystals), and five elements' mean surface energies within 21% of measurement; compounds' are untested."}, "notes": ["The slab has no spin, so any moment that Ni would take up at the face is left out.", "The surface stress is rough: in our test on one face of a metal, it went from 0.8 to 1.9 N/m with the mesh and the thickness.", "The cut leaves half of one plane on each side, and a face that ends in a whole plane can have very different values.", "The cut breaks 25.0 Ti–Ti (2.97 to 3.01 Å), 18.7 Ti–Al (2.69 to 2.94 Å), 12.5 Ti–Ni (2.93 Å), 6.2 Al–Al (2.64 Å), 6.2 Ni–Al (2.44 Å) and 6.2 Ti–N (2.11 Å) bonds per nm², for the two new faces together.", "The slab is bare and stoichiometric. A learned potential (PET-OMat) chose its cut and starting positions, from which r²SCAN relaxed it. A reconstruction may have been missed, and no other thickness was tried."], "structure": {"origin_choice": 2, "cell": {"a": 11.318}, "sites": [["Ti", "48f", 0.4397, 0.125, 0.125], ["Ni", "16c", 0, 0, 0], ["Al", "32e", 0.2074, 0.2074, 0.2074], ["N", "16d", 0.5, 0.5, 0.5]], "relaxed_in": "r²SCAN", "starting_structure": "a measured one from the Crystallography Open Database", "slab": {"atoms": 56, "thickness_A": 11.3, "surface_cell": {"a": 8.0, "b": 8.0, "gamma": 90.0}}}, "values": {"surface_energy_J_per_m2": 2.7, "work_function_eV": 3.17, "tensile_surface_stress_averaged_over_directions_N_per_m": 0.2, "outer_atoms_move_out_from_slab_middle_A": {"Ti": -0.29}}, "ground_state": {"method": "r²SCAN", "program": "dft", "energy_above_hull_meV_per_atom": 0, "magnetic_order": "none"}, "notes_on_the_results": {"notes": ["Another cut of this face gives 2.55 J/m², as the mean of its two sides."]}, "run_times": {"this_property": ["The learned potential PET-OMat, first guess at the structure, which DFT may not use (28 atoms): 11 s on 4 vCPUs (AMD EPYC).", "The learned potential PET-OMat, screening and relaxations of candidate slabs, 4 runs: from 78 s (at most 112 atoms, 1 face) to 3.5 min (at most 112 atoms, 5 faces) on 16 vCPUs, summing to 7.8 min.", "r²SCAN relaxation in a fixed cell (56 atoms, 25 k-points, cell with vacuum, 5 steps): 4.5 min on 4 vCPUs (Intel Xeon Platinum 8259CL).", "r²SCAN relaxation in a fixed cell, 4 runs (cell with vacuum): from 46 s (56 atoms, 25 k-points, 5 steps) to 3.6 min (84 atoms, 20 k-points, 5 steps) on 16 vCPUs (Intel Xeon), summing to 7.7 min.", "r²SCAN single point, 3 runs: from 1.9 min (56 atoms, 49 k-points, cell with vacuum) to 9.0 min (28 atoms, 595 k-points) on 4 vCPUs (Intel Xeon), summing to 13 min.", "r²SCAN single point, 5 runs: from 56 s (56 atoms, 49 k-points, cell with vacuum) to 2.3 min (84 atoms, 35 k-points, cell with vacuum) on 16 vCPUs (Intel Xeon), summing to 7.0 min.", "Together these used 7.2 vCPU-hours.", "These runs were for 5 cuts of its faces together."]}}